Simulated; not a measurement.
{"film": "amorphous SiO₂ with one OH group to six Si", "guest": "Ta", "charge": "+1", "method": "Plane-wave PAW DFT in our DFT code, at Γ, in fixed periodic cells with one added atom of the guest. Many starts were proposed by a learned potential, and r²SCAN found every structure here, with a cutoff of 330 eV, coarse grids and a held total spin. Energies are single points at those structures, with a free spin and the program's search for lower electronic states, in r²SCAN, r²SCAN+rVV10 and PBEsol at 570 eV, and in HSE06 and DD-PBE0 at 510 eV. (The cutoffs are smooth, and the program's warnings quote their upper ends, 10% higher.) Another method may prefer another site, spin or path than r²SCAN's. DD-PBE0 is PBE0 with 1/ε∞ of exact exchange, here 0.47. A full shell with a wide gap was tested for a magnetic state only in r²SCAN. There is no spin–orbit coupling, and no thermal or zero-point term. A cell's highest filled and lowest empty Kohn–Sham levels are given where they lie at the guest, shifted for its images, which can put them outside the gap.", "cells": "The film is modelled by 5 periodic cells, with no surface, which were chosen from 12 for a low energy and a wide gap. Each was built from chosen groups, with no dangling bond, by Wooten, Winer and Weaire's bond switching on our own rough springs, at a chosen 2.15 g/cm³, so its chemistry is assumed, and a deposited film has more defects. The learned potential PET-MAD-S 1.6 then relaxed each, with or without a brief anneal, and kept whichever of 60 or more local disturbances lowered it, and r²SCAN+rVV10 relaxed it to zero stress. This record uses 3 of them.", "check_against_measurements": "This film and charge haven't been checked. In the method's main check, which it missed, singly charged ions' barriers in SiO₂ and As₂Se₃ were about a quarter too low. Six looser comparisons were from 56% too low to 31% too high, and four disputed or doubtful measurements were missed by factors of 2 to 9.", "known_errors": "Cells' barriers scatter by a median 21% of their mean. A missed chain leaves a barrier too high, and a missed site too low. Searched twice as hard from another seed, 11 barriers under 2.8 eV moved by a mean of 7% (37% at worst). Higher ones are usually too high: 11 moved by a mean of 12% (39% at worst), mostly downwards. The RPA, at r²SCAN's structures, differed from 113 full shells' barriers by a mean of 4%, and VASP's r²SCAN from 14 barriers by 1%. In cells four times as large, 9 barriers at charge +1 moved by a mean of 1.4%, and 3 other saddles weren't found again. Real films have rarer and deeper traps, and other defects, than a few small cells do.", "film_alone": {"atoms_in_a_cell": {"Si": 36, "O": 75, "H": 6}, "density_g_per_cm3": 2.2, "r²SCAN_permittivity_at_Γ_as_a_median_of_three_cells": {"static": 3.94, "optical": 2.13}, "gap_at_Γ_eV": {"r²SCAN": 6.36, "r²SCAN+rVV10": 6.23, "PBEsol": 5.64, "HSE06": 7.5, "DD-PBE0": 10.59}}, "definitions": "A cell's barrier is the highest top on the lowest chain of hops found that takes the guest from its lowest site to a site at least 10 Å away, and counts from the lowest site. The search, in r²SCAN, pulled the guest from the low sites in many directions, ran elastic bands between some of them, converged the saddles that mattered, and relaxed to both sides of each. The other methods were run only at the first site and r²SCAN's one or two highest tops, so they can miss their own highest. It's that atom's own barrier, with no field and no other defect. The charge is the whole cell's, and the barrier has no correction for its images. The film's strain energy is that of its atoms as they stand, with the guest taken away, over the untouched film. Its lasting change compares the last site with the first, each emptied and relaxed. Two of the film's atoms count as bonded up to 0.33 Å over their covalent radii's sum, unless both are Si, Ge, B or P and they share two or more N, O or C neighbours. A bond is listed as broken or made only if their distance also changes by over 0.5 Å, and a metal's contacts with metals, Si or Ge aren't listed.", "this_charge's_mean_energy_over_the_stablest_at_mid-gap_eV": {"r²SCAN": 0.0, "HSE06": 0.0}, "mean_barrier_eV": {"r²SCAN": 6.43, "r²SCAN+rVV10": 6.39, "PBEsol": 5.94, "HSE06": 6.43, "DD-PBE0": 6.68}, "methods_spread_percent_of_r²SCAN's": 12, "methods_agree_on_the_cells'_order": true, "rates": {"about": "log₁₀ of the rate a second of such a move, from each method's mean barrier, with an assumed prefactor of 10¹³ a second, no field, and the film and the charge unchanged. An error of 0.2 eV is 1.5 powers of ten at 400 °C.", "100 °C": {"r²SCAN": -73.8, "r²SCAN+rVV10": -73.3, "PBEsol": -67.2, "HSE06": -73.8, "DD-PBE0": -77.2, "r²SCAN's_slowest_and_fastest_cells": [-94.7, -56.6]}, "400 °C": {"r²SCAN": -35.1, "r²SCAN+rVV10": -34.8, "PBEsol": -31.5, "HSE06": -35.1, "DD-PBE0": -37.0, "r²SCAN's_slowest_and_fastest_cells": [-46.7, -25.6]}}, "by_cell": {"cell 1": {"search": "752 pulls (301 of them drawing together atoms of the film that had lost a bond) and 17 bands met 539 sites and 27 converged saddles, in 42,742 force calls, of which the last 7,769 gained little or nothing. It had gone on from a lower site that was found after it first ended.", "barrier_eV": {"r²SCAN": 6.17, "r²SCAN+rVV10": 6.16, "PBEsol": 5.62, "HSE06": 6.25, "DD-PBE0": 6.78}, "r²SCAN": {"lowest_site": {"film's_bonds_changed": {"broken": {"Si–O": 1, "O–H": 2}, "made": {"Si–H": 1}}, "neighbours_Å": "H 1.77, O 1.83, O 1.87, O 1.90, O 2.26, O 2.26", "guest's_Bader_charge_e": 2.89, "cell's_moment_μB": 0, "highest_filled_level": {"over_the_film's_valence_edge_eV": -0.58, "share_on_the_guest": 0.05}, "lowest_empty_level": {"over_the_film's_valence_edge_eV": 3.76, "share_on_the_guest": 0.57}, "film's_strain_energy_eV": 13.88, "atoms_within_3.6_Å_of_the_guest_xyz": "H -0.22 1.34 -1.14; O 1.77 -0.18 -0.42; O -0.75 -1.60 -0.60; O -0.33 -0.48 1.81; O 0.42 1.85 1.22; O -2.18 0.58 0.01; H -2.21 1.56 0.07; Si -2.05 -2.42 0.03; Si -1.64 -1.00 2.60; Si 3.20 -0.95 -0.12; Si 0.03 3.33 0.55; Si 0.82 1.66 2.89; O -2.25 -2.13 1.61; O 1.69 0.32 3.06; O -1.52 3.25 0.03; Si -3.51 -0.14 -0.71"}, "highest_top": {"distance_from_the_lowest_site_Å": 8.2, "film's_bonds_changed_since_then": {"broken": {"Si–O": 2}, "made": {"Si–O": 2, "O–H": 1}}, "neighbours_Å": "O 1.71, H 1.71, O 2.14, O 2.20, O 2.28, O 2.29, O 2.59", "guest's_Bader_charge_e": 2.56, "cell's_moment_μB": 0, "lowest_empty_level": {"over_the_film's_valence_edge_eV": 3.86, "share_on_the_guest": 0.56}, "film's_strain_energy_eV": 15.76, "atoms_within_3.6_Å_of_the_guest_xyz": "O -1.35 -1.02 0.18; H -1.15 1.21 -0.39; O -0.14 1.44 1.57; O 0.69 -0.78 1.94; O 0.39 0.91 -2.06; O 2.01 -0.49 -0.98; O 0.03 -1.58 -2.05; Si 1.17 -0.51 -2.44; Si 1.07 0.75 2.48; H 2.53 -1.28 -0.75; H -2.24 0.28 -1.95; O 2.33 1.17 1.57; O 0.42 3.03 -0.48; Si -0.37 3.00 0.95; O 0.85 -3.05 0.74; Si 0.32 2.63 -2.07; Si 0.98 -2.43 2.22"}, "hops": [{"top_eV": 5.1, "top_is": "the highest point of a pull or a band, as no saddle converged", "neighbours_at_the_top_Å": "H 1.74, O 1.78, O 1.81, O 2.06, O 2.95", "next_site_eV": 2.87, "neighbours_there_Å": "O 1.70, H 1.75, O 1.87, O 2.08", "guest_moves_Å": 2.9, "film's_largest_move_Å": 3.7, "lesser_sites_passed": 1}, {"top_eV": 4.54, "neighbours_at_the_top_Å": "O 1.69, H 1.73, O 1.99, O 2.20, O 2.34, O 2.36", "next_site_eV": 2.59, "neighbours_there_Å": "O 1.72, H 1.75, O 1.91, O 2.19, O 2.29, O 2.37", "guest_moves_Å": 2.8, "film's_largest_move_Å": 5.5, "lesser_sites_passed": 3}, {"top_eV": 5.63, "neighbours_at_the_top_Å": "O 1.69, H 1.72, H 2.00, O 2.23, O 2.30, O 2.47", "next_site_eV": 5.33, "neighbours_there_Å": "O 1.69, H 1.73, H 2.03, O 2.22, O 2.25, O 2.25, O 2.55", "guest_moves_Å": 2.2, "film's_largest_move_Å": 2.3}, {"top_eV": 6.17, "top_is": "the highest point of a pull or a band, as no saddle converged", "neighbours_at_the_top_Å": "O 1.71, H 1.71, O 2.14, O 2.20, O 2.28, O 2.29, O 2.59", "next_site_eV": 4.44, "neighbours_there_Å": "H 1.73, O 1.74, O 2.04, O 2.17, O 2.21, O 2.23, O 2.27", "guest_moves_Å": 1.3, "film's_largest_move_Å": 1.5}, {"top_eV": 4.81, "neighbours_at_the_top_Å": "H 1.71, O 1.74, O 2.00, O 2.10, O 2.11, O 2.20", "next_site_eV": 2.89, "neighbours_there_Å": "O 1.72, H 1.78, O 1.89, O 2.10, O 2.12, O 2.71", "guest_moves_Å": 1.4, "film's_largest_move_Å": 3.7, "lesser_sites_passed": 2}, {"top_eV": 5.78, "neighbours_at_the_top_Å": "H 1.76, O 1.83, O 1.84, O 2.10, O 2.11, O 2.12", "next_site_eV": 4.94, "neighbours_there_Å": "H 1.78, O 1.82, O 1.91, O 1.94, O 2.11, O 2.14", "guest_moves_Å": 3.2, "film's_largest_move_Å": 3.7, "lesser_sites_passed": 1}], "film's_bonds_changed_at_the_end": {"broken": {"Si–O": 4, "O–H": 1}, "made": {"Si–O": 4, "O–H": 1}}, "lasting_change_in_the_film_eV": 1.15}}, "cell 2": {"search": "3 paths that a learned potential proposed, 1040 pulls (365 of them drawing together atoms of the film that had lost a bond) and 30 bands met 638 sites and 50 converged saddles, in 53,370 force calls, of which the last 7,868 gained little or nothing. It had gone on from a lower site that was found after it first ended.", "barrier_eV": {"r²SCAN": 5.15, "r²SCAN+rVV10": 5.11, "PBEsol": 4.98, "HSE06": 4.98, "DD-PBE0": 4.89}, "r²SCAN": {"lowest_site": {"film's_bonds_changed": {"broken": {"Si–O": 2, "O–H": 3}, "made": {"Si–O": 2, "H–H": 1}}, "neighbours_Å": "H 1.75, O 1.83, O 1.87, O 1.89, O 2.22", "guest's_Bader_charge_e": 2.83, "cell's_moment_μB": 0, "highest_filled_level": {"over_the_film's_valence_edge_eV": -0.73, "share_on_the_guest": 0.07}, "lowest_empty_level": {"over_the_film's_valence_edge_eV": 3.71, "share_on_the_guest": 0.6}, "film's_strain_energy_eV": 13.1, "atoms_within_3.6_Å_of_the_guest_xyz": "H 1.31 -1.15 -0.09; O -0.69 -0.61 1.58; O 1.36 1.26 0.24; O -0.66 -0.87 -1.54; O -1.33 1.65 -0.67; Si 0.15 -1.33 2.83; Si -0.49 -0.40 -3.11; Si 3.02 1.23 0.39; O 0.93 0.35 -3.21; O 1.50 -0.43 3.01; O -1.00 2.70 1.78; Si -1.32 3.11 0.25; Si -2.36 1.52 -2.04"}, "highest_top": {"distance_from_the_lowest_site_Å": 8.0, "film's_bonds_changed_since_then": {"broken": {"Si–O": 3, "H–H": 1}, "made": {"Si–O": 3, "O–H": 2}}, "neighbours_Å": "H 1.71, O 1.84, O 2.19, O 2.22, O 2.38, Si 2.51, O 2.95", "guest's_Bader_charge_e": 1.78, "cell's_moment_μB": 0.0, "guest's_Hirshfeld_moment_μB": 0.07, "highest_filled_level": {"over_the_film's_valence_edge_eV": 2.74, "share_on_the_guest": 0.58}, "lowest_empty_level": {"over_the_film's_valence_edge_eV": 4.12, "share_on_the_guest": 0.58}, "film's_strain_energy_eV": 6.75, "atoms_within_3.6_Å_of_the_guest_xyz": "H 0.95 0.18 1.41; O -0.82 -1.40 0.87; O 0.46 2.14 0.16; O 1.98 -0.69 -0.74; O 0.20 0.27 -2.35; Si 0.95 -1.19 -1.99; O -0.07 -2.42 -1.67; O -1.98 2.18 0.23; Si -0.76 2.61 1.18; Si -0.74 -1.93 2.43; O -0.76 1.80 2.54; Si 3.26 0.11 -0.01; Si 1.82 2.75 -0.56; O 2.94 1.71 -0.08; Si 0.22 1.81 -2.90; O -0.25 -0.74 3.41"}, "hops": [{"top_eV": 3.77, "top_is": "the highest point of a pull or a band, as no saddle converged", "neighbours_at_the_top_Å": "H 1.73, O 1.81, O 1.83, O 1.91, O 2.84", "next_site_eV": 0.06, "neighbours_there_Å": "H 1.75, O 1.84, O 1.87, O 1.88, O 2.22", "guest_moves_Å": 0.1, "film's_largest_move_Å": 6.2, "lesser_sites_passed": 1}, {"top_eV": 4.42, "neighbours_at_the_top_Å": "O 1.84, O 1.86, O 1.87, O 2.28, Si 2.46, O 2.56", "next_site_eV": 1.28, "neighbours_there_Å": "O 1.83, O 1.84, O 1.87, Si 2.63", "guest_moves_Å": 3.8, "film's_largest_move_Å": 2.5, "lesser_sites_passed": 5}, {"top_eV": 5.05, "top_is": "the highest point of a pull or a band, as no saddle converged", "neighbours_at_the_top_Å": "O 1.82, O 1.85, O 2.23, H 2.27", "next_site_eV": 0.97, "neighbours_there_Å": "H 1.74, H 1.74, O 1.83, O 1.90, O 2.20, O 2.72", "guest_moves_Å": 1.9, "film's_largest_move_Å": 3.4, "lesser_sites_passed": 1}, {"top_eV": 4.49, "top_is": "the highest point of a pull or a band, as no saddle converged", "neighbours_at_the_top_Å": "H 1.76, O 1.90, O 2.12, O 2.23", "next_site_eV": 0.91, "neighbours_there_Å": "H 1.74, H 1.74, O 1.83, O 1.90, O 2.21, O 2.74", "guest_moves_Å": 0.0, "film's_largest_move_Å": 1.5, "lesser_sites_passed": 2}, {"top_eV": 4.71, "neighbours_at_the_top_Å": "H 1.73, H 1.74, O 1.88, O 2.06, O 2.15, O 2.17, O 2.84", "next_site_eV": 2.06, "neighbours_there_Å": "H 1.73, H 1.77, O 1.91, O 1.97, O 2.15, O 2.26, O 2.29", "guest_moves_Å": 2.4, "film's_largest_move_Å": 2.9, "lesser_sites_passed": 6}, {"top_eV": 5.15, "top_is": "the highest point of a pull or a band, as no saddle converged", "neighbours_at_the_top_Å": "H 1.71, O 1.84, O 2.19, O 2.22, O 2.38, Si 2.51, O 2.95", "next_site_eV": 3.53, "neighbours_there_Å": "H 1.71, O 1.82, O 1.89, O 2.19, O 2.63", "guest_moves_Å": 6.3, "film's_largest_move_Å": 7.0, "lesser_sites_passed": 8}], "film's_bonds_changed_at_the_end": {"broken": {"Si–O": 5, "H–H": 1}, "made": {"Si–O": 4, "O–H": 2}}, "lasting_change_in_the_film_eV": -3.63}}, "cell 3": {"search": "378 pulls (63 of them drawing together atoms of the film that had lost a bond) and 3 bands met 174 sites and 6 converged saddles, in 15,897 force calls, of which the last 8,190 gained little or nothing.", "barrier_eV": {"r²SCAN+rVV10": 7.89, "PBEsol": 7.23, "HSE06": 8.05, "DD-PBE0": 8.37}, "r²SCAN": {"lowest_site": {"film's_bonds_changed": {"broken": {"Si–O": 1, "O–H": 2}, "made": {"Si–O": 1}}, "neighbours_Å": "H 1.73, H 1.75, O 1.84, O 1.85, O 2.19", "guest's_Bader_charge_e": 2.64, "cell's_moment_μB": 0, "highest_filled_level": {"over_the_film's_valence_edge_eV": -0.55, "share_on_the_guest": 0.12}, "lowest_empty_level": {"over_the_film's_valence_edge_eV": 3.78, "share_on_the_guest": 0.55}, "film's_strain_energy_eV": 11.45, "atoms_within_3.6_Å_of_the_guest_xyz": "H -0.98 1.09 0.92; H -0.26 -0.18 -1.72; O 1.35 1.15 -0.50; O 1.16 -1.01 1.04; O -1.37 -1.69 -0.26; H -1.15 -2.24 -1.05; O -1.68 -1.19 2.12; Si 2.79 -1.22 1.17; O 1.82 -1.93 -1.94; Si 2.32 1.66 -1.74; Si -2.10 -2.37 1.10; O -0.60 3.20 -0.94"}, "highest_top": {"distance_from_the_lowest_site_Å": 8.9, "film's_bonds_changed_since_then": {"broken": {"Si–O": 3}, "made": {"Si–O": 4}}, "neighbours_Å": "H 1.68, H 1.68, O 1.82, O 2.71", "guest's_Bader_charge_e": 2.19, "cell's_moment_μB": 0, "highest_filled_level": {"over_the_film's_valence_edge_eV": -0.0, "share_on_the_guest": 0.39}, "lowest_empty_level": {"over_the_film's_valence_edge_eV": 2.27, "share_on_the_guest": 0.67}, "film's_strain_energy_eV": 11.87, "atoms_within_3.6_Å_of_the_guest_xyz": "H 0.90 1.11 -0.87; H 1.59 0.14 -0.53; O -0.22 -0.46 -1.74; O 1.24 1.83 1.10; O 1.76 -1.78 0.74; O -0.46 -2.64 0.39; O -0.69 2.65 -0.30; O -2.41 -1.72 -0.79; Si -0.99 0.49 -2.95; Si 0.13 3.11 1.05; Si 1.08 -3.13 0.07; O -2.44 0.58 -2.26; O 3.35 0.31 0.82; O -0.42 2.00 -2.82; O -3.53 0.40 -0.03; Si -3.27 -0.47 -1.35"}, "hops": [{"top_eV": 4.16, "top_is": "the highest point of a pull or a band, as no saddle converged", "neighbours_at_the_top_Å": "H 1.71, H 1.73, O 1.77, O 2.10, O 2.12", "next_site_eV": 0.46, "neighbours_there_Å": "H 1.73, H 1.73, O 1.87, O 1.90, O 2.24, O 2.38, O 2.54", "guest_moves_Å": 2.9, "film's_largest_move_Å": 4.3}, {"top_eV": 3.23, "top_is": "the highest point of a pull or a band, as no saddle converged", "neighbours_at_the_top_Å": "H 1.69, H 1.71, O 1.88, O 2.08, O 2.17, O 2.24, O 2.59", "next_site_eV": 0.46, "neighbours_there_Å": "H 1.73, H 1.73, O 1.87, O 1.90, O 2.24, O 2.37, O 2.55", "guest_moves_Å": 0.0, "film's_largest_move_Å": 1.9, "lesser_sites_passed": 6}, {"top_eV": 5.74, "top_is": "the highest point of a pull or a band, as no saddle converged", "neighbours_at_the_top_Å": "H 1.67, H 1.71, O 1.88, O 2.08, O 2.12, O 2.54, O 2.63", "next_site_eV": 2.16, "neighbours_there_Å": "H 1.72, H 1.73, O 1.86, O 1.96, O 2.18, O 2.39, O 2.58", "guest_moves_Å": 3.0, "film's_largest_move_Å": 5.8, "lesser_sites_passed": 4}, {"top_eV": 6.54, "top_is": "the highest point of a pull or a band, as no saddle converged", "neighbours_at_the_top_Å": "H 1.73, H 1.74, O 1.77, O 1.93, O 2.69", "next_site_eV": 0.66, "neighbours_there_Å": "H 1.73, H 1.73, O 1.84, O 1.84, O 2.13", "guest_moves_Å": 2.3, "film's_largest_move_Å": 3.8}, {"top_is": "the highest point of a pull or a band, as no saddle converged", "neighbours_at_the_top_Å": "H 1.68, H 1.68, O 1.82, O 2.71", "next_site_eV": 3.83, "neighbours_there_Å": "H 1.74, H 1.75, O 1.84, O 1.89, O 2.20, O 2.76", "guest_moves_Å": 4.8, "film's_largest_move_Å": 7.0, "lesser_sites_passed": 4}, {"top_eV": 7.47, "top_is": "the highest point of a pull or a band, as no saddle converged", "neighbours_at_the_top_Å": "H 1.70, H 1.72, O 1.82, O 2.06, O 2.08", "next_site_eV": 6.32, "neighbours_there_Å": "H 1.71, H 1.73, O 1.82, O 2.17, O 2.26, O 2.29", "guest_moves_Å": 1.0, "film's_largest_move_Å": 2.7}], "film's_bonds_changed_at_the_end": {"broken": {"Si–O": 5}, "made": {"Si–O": 5}}, "lasting_change_in_the_film_eV": 4.46}}}, "doubts": ["Some of these results are doubtful; see the notes after them."], "notes_on_the_results": {"doubts": ["The highest top in cell 1 is the highest point of a pull or a band, as no saddle converged, so it's rough.", "The highest top in cell 2 is the highest point of a pull or a band, as no saddle converged, so it's rough.", "The highest top in cell 3 is the highest point of a pull or a band, as no saddle converged, so it's rough.", "In cell 3 the guest leaves the film damaged, so a lower way probably exists, which may be a collective one."]}, "run_times": ["further relaxations at one charge, in r²SCAN at the searches' cutoff, in our DFT code, 3 runs (118 atoms): 89 to 180 s each on one H100.", "a stretch of the search for hops, in r²SCAN at the searches' cutoff, in our DFT code, 10 runs (118 atoms): 336 to 3,752 s each on one H100.", "searches for saddles and their ends with a learned potential, and not DFT, 10 runs (118 atoms): 561 to 1,034 s each on one shared H100.", "relaxations of the film with the guest taken out, in r²SCAN at the searches' cutoff, in our DFT code, 5 runs (117 atoms): 237 to 1,470 s each on 4 vCPUs (AMD EPYC, AMD EPYC 9755).", "single points in r²SCAN, with the search for lower states, in our DFT code, 14 runs (117 to 118 atoms): 95 to 2,399 s each on 8 vCPUs (AMD EPYC 9755).", "bands that could complete a lower chain, in r²SCAN at the searches' cutoff, in our DFT code, 2 runs (118 atoms): 33 to 85 s each on one H100.", "single points in r²SCAN, then r²SCAN+rVV10, then PBEsol, with the search for lower states, in our DFT code, 7 runs (118 atoms): 234 to 900 s each on 8 vCPUs (AMD EPYC 9755).", "single points in HSE06, then DD-PBE0, with the search for lower states, in our DFT code, 7 runs (118 atoms): 29 to 91 s each on one H100.", "saddles from proposed paths, in r²SCAN at the searches' cutoff, in our DFT code (118 atoms): 136 s on one H100."]}